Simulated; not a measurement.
{"formula": "Na2PtF6", "space_group": "P321", "property": "effective masses", "method": {"name": "r²SCAN without spin–orbit coupling or phonons, as the bare bands' conductivity masses, averaged over each edge's carriers at 300 K", "program": "The DFT code and BoltzTraP2 26.3.1"}, "notes": ["A carrier's mass is the harmonic mean over directions.", "The distance to the next band is the least at one k-point, among the states within 0.1 eV of the edge.", "A density-of-states mass gives the effective density of states at 300 K, and can lie under the conductivity mass where a band isn't parabolic.", "Spin–orbit coupling on its heavy atoms can change the masses markedly.", "Values are capped at 50 mₑ. A heavier mass is only rough, and the interpolation's noise can make it far too light.", "The remaining notes are on the crystal's structure and ground state.", "In our tests on compounds of Rh, Ir, Pd, Pt or Au with oxygen or a halogen, the gap in r²SCAN was typically 30 to 50% narrower than HSE06's, which may itself be too wide.", "With spin–orbit coupling a gap in r²SCAN is usually too narrow, so it needn't be nearer the real one than the gap without."], "caution": "Some of these results are doubtful; see the notes after them.", "values": {"electron_mass_mₑ": "over 50", "electron_masses_by_direction_mₑ": {"in the ab plane": "over 50", "along c": 22}, "electron_density_of_states_mass_mₑ": 28, "effective_density_of_conduction_states_at_300_K_per_cm3": 3.6e+21, "conduction_bottom_at": "H", "distance_to_the_next_conduction_band_eV": 0.0, "hole_mass_mₑ": 19, "hole_masses_by_direction_mₑ": {"in the ab plane": 40, "along c": 8.9}, "hole_density_of_states_mass_mₑ": 14, "effective_density_of_valence_states_at_300_K_per_cm3": 1.3e+21, "valence_top_at": "A", "distance_to_the_next_valence_band_eV": 0.0}, "structure": {"cell": {"a": 9.301, "c": 5.11}, "sites": [["Na", "3e", 0.3676, 0, 0], ["Na", "3f", 0.7014, 0, 0.5], ["Pt", "1a", 0, 0, 0], ["Pt", "2d", "1/3", "2/3", 0.4967], ["F", "6g", 0.095, 0.2016, 0.2086], ["F", "6g", 0.1348, 0.5849, 0.2821], ["F", "6g", 0.2208, 0.4671, 0.7107]], "relaxed_in": "r²SCAN", "starting_structure": "a calculated one from the Materials Project"}, "ground_state": {"method": "r²SCAN", "program": "dft", "energy_above_hull_meV_per_atom": 0, "magnetic_order": "none"}, "notes_on_the_results": {"notes": ["Electrons, whose edge lies at H: 150 mₑ in the ab plane and 22.1 along c, with a harmonic mean of 51. Their density-of-states mass, with all bands and valleys, is 27.6 mₑ. At the edge's own wavevector, the next band lies 0.03 eV higher. Among the states within 0.1 eV of the edge, that vertical distance falls to zero.", "A check of the slopes at some points suggests that the interpolation makes the holes about 8% too heavy."], "on_the_method": {"known_error": "We have no test on bands as narrow as its electrons' and holes', whose masses depend strongly on the functional, and whose real carriers often hop as small polarons."}}, "run_times": {"this_property": ["r²SCAN single point with band energies, 4 runs (27 atoms, 36 k-points): from 15 s (bands at 27 k-points) to 85 s (bands at 320 k-points) on 16 vCPUs (AMD EPYC), summing to 3.4 min.", "BoltzTraP2, band interpolation and Boltzmann transport (27 atoms, 15 bands, 56 irreducible k-points): 6 s on 4 vCPUs (Intel Xeon).", "Together these used 54 vCPU-minutes."]}}